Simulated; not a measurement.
{"formula": "Al17O21N3", "space_group": "P1", "property": "point defect", "of": {"defect": "interstitial O"}, "method": {"name": "HSE06 supercell at one k-point, with the atoms held where r²SCAN left them after a search in PBEsol, and corrected for its size", "program": "VASP 6.6.1, with our DFT code for the band gap and the permittivities, and pydefect 0.10.1 for the correction"}, "notes": ["Charges from +2 to −2 were calculated, in a supercell of 82 atoms whose images lie 9.6 Å apart. There, at one mean-value k-point, away from Γ, VASP relaxed 20 defect structures with PBEsol, and then, with r²SCAN, the best at each charge that the defect held. A relaxation stops, often at its first step in the second functional, once it is predicted to gain under 4 meV more in the first or 8 meV in the second, and that gain is counted. One that runs out of steps may have up to 50 meV left. The size correction (after Kumagai and Oba) uses a static permittivity of 8.9 to 9.5 by axis.", "Each charge's spin was chosen at a k-point that splits degenerate levels, and in PBEsol unless another came close there, so a higher one may be the true one. Only its likeliest places were calculated, so a lower one may have been missed. Only the nearest neighbours are listed, so longer bonds may be left out.", "The remaining notes are on the crystal's structure and ground state.", "The gap in r²SCAN is typically 20 to 30% too narrow, by our tests."], "caution": "Some of these results are doubtful; see the notes after them.", "structure": {"cell": {"a": 5.656, "b": 7.923, "c": 9.643, "alpha": 66.24, "beta": 73, "gamma": 89.6}, "sites": [["Al", "1a", 0, 0, 0], ["Al", "1a", 0.0035, 0.9971, 0.5058], ["Al", "1a", 0.0824, 0.7012, 0.8335], ["Al", "1a", 0.1705, 0.1707, 0.6706], ["Al", "1a", 0.1809, 0.6571, 0.1637], ["Al", "1a", 0.2632, 0.6252, 0.5082], ["Al", "1a", 0.3358, 0.3366, 0.8489], ["Al", "1a", 0.3517, 0.3309, 0.3306], ["Al", "1a", 0.419, 0.0327, 0.1677], ["Al", "1a", 0.5026, 0.9963, 0.5072], ["Al", "1a", 0.5951, 0.9652, 0.8413], ["Al", "1a", 0.6521, 0.6619, 0.6833], ["Al", "1a", 0.6692, 0.6589, 0.1627], ["Al", "1a", 0.744, 0.3687, 0.505], ["Al", "1a", 0.8243, 0.3295, 0.8465], ["Al", "1a", 0.8287, 0.8228, 0.3447], ["Al", "1a", 0.9233, 0.294, 0.1779], ["O", "1a", 0.0096, 0.2475, 0.0021], ["O", "1a", 0.0145, 0.2391, 0.5029], ["O", "1a", 0.1456, 0.904, 0.1723], ["O", "1a", 0.1682, 0.4164, 0.1891], ["O", "1a", 0.1678, 0.4046, 0.6833], ["O", "1a", 0.1694, 0.9242, 0.6612], ["O", "1a", 0.3206, 0.089, 0.843], ["O", "1a", 0.3272, 0.0814, 0.3427], ["O", "1a", 0.338, 0.5754, 0.8327], ["O", "1a", 0.3429, 0.5828, 0.3256], ["O", "1a", 0.4944, 0.7577, 0.0202], ["O", "1a", 0.504, 0.2407, 0.9958], ["O", "1a", 0.6619, 0.4175, 0.6837], ["O", "1a", 0.6679, 0.4205, 0.1813], ["O", "1a", 0.6804, 0.9111, 0.6662], ["O", "1a", 0.6897, 0.9046, 0.1726], ["O", "1a", 0.8415, 0.0676, 0.3468], ["O", "1a", 0.8399, 0.5764, 0.8219], ["O", "1a", 0.8477, 0.5951, 0.326], ["O", "1a", 0.9982, 0.7589, 0.5003], ["O", "1a", 1.0001, 0.7455, 0.0138], ["N", "1a", 0.4823, 0.2355, 0.5063], ["N", "1a", 0.5239, 0.7585, 0.506], ["N", "1a", 0.8615, 0.0944, 0.8359]], "relaxed_in": "r²SCAN", "starting_structure": "a calculated one from the Materials Project"}, "values": {"host_band_gap_eV": 5.87, "stable_charges": [1, 0, -2], "transition_levels": [{"charges": "+1/0", "above_valence_band_eV": 0.73, "below_conduction_band_eV": 5.13}, {"charges": "0/-2", "above_valence_band_eV": 3.06, "below_conduction_band_eV": 2.81}]}, "ground_state": {"method": "r²SCAN", "program": "our DFT code", "energy_above_hull_meV_per_atom": 52, "magnetic_order": "none"}, "notes_on_the_results": {"notes": ["VASP then ran HSE06 on five of the defect's structures and on the perfect cell, with the atoms held. Those are the states that were stable in r²SCAN or might become so, and the hybrid hasn't tested any other charge. The valence-band top is the perfect cell's highest level, moved by r²SCAN's step from its k-point to the true top, and the gap of 5.9 eV is HSE06's by our DFT code.", "As the Fermi level rises through the gap, the defect's charge goes from +1 to 0, then −2. (+1/0) lies 0.73 eV above the valence-band top and 5.13 eV below the conduction-band bottom. (0/−2) lies 3.06 eV above the valence-band top and 2.81 eV below the conduction-band bottom. It takes more than one electron at once (negative U), and there the charge −1 lies 0.14 eV higher.", "Counting from the valence-band top, the study from r²SCAN's energies, in the same gap, has (+1/0) at 0.95 eV; (0/−1) at 3.05 eV; (−1/−2) at 3.19 eV. Not all of that study's levels are settled.", "At a charge of −2, it has 4 Al at 1.74 to 2.03 Å and 1 O at 2.04 Å. At a charge of 0, it has 1 O at 1.48 Å, and one O atom has moved 0.9 Å away from it. At a charge of +1, with one unpaired electron and 81% of the atoms' spin on one N and one O, it has 1 O at 1.44 Å, and one O atom has moved 0.9 Å away from it.", "At a charge of 0, HSE06 leaves a force of 1.1 eV/Å, net of any in the perfect cell, on an atom, so that state might gain up to some tenths of an eV by relaxing.", "In the study in r²SCAN, the last hole at a charge of +1 is bound hardly more deeply, if at all, than one that traps itself in the perfect crystal, which gains 1.18 eV with its self-interaction avoided. So it may belong or pass to the host, and that charge may not be stable. HSE06 often makes so wide a gap too narrow, by a few tenths of an eV or, in the widest, by over 2 eV, so levels may lie further from one edge or both than is given, and one just inside the true gap may be missed."], "on_the_method": {"known_error": "This sort of defect wasn't checked systematically, but donors' levels deeper than 0.1 eV were 0.3 eV from measured ones on average, and anion vacancies' 0.5 eV."}}, "run_times": {"this_property": ["Our DFT code, r²SCAN single point (41 atoms, 36 k-points): 31 s on 4 vCPUs (Intel Xeon 6975P-C).", "Our DFT code, HSE06 single point with band energies (41 atoms, 16 k-points, bands at 2 k-points): 3.2 min on 16 vCPUs (AMD EPYC).", "Our DFT code, r²SCAN single point with band energies (41 atoms, 54 k-points, bands at 4 k-points): 38 s on 4 vCPUs (AMD EPYC 9R45).", "Our DFT code, r²SCAN DFPT Γ-point phonons, permittivity and Born charges with their ground state (41 atoms, 36 k-points, further k-points of its own for the field's response): 2.4 min on 16 vCPUs (AMD EPYC).", "pydefect, finite-size charge corrections, 21 runs: 2 to 3 s each on 4 vCPUs, summing to 47 s.", "Its runs, timed or not, include those on the perfect crystal, and the semilocal search for the defect's structures."]}}